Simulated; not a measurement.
{"title": "Ordered monolayers of R–PO(OH)₂ (R = dodecyl) on bare monoclinic WO₃(001)", "method": "Plane-wave PAW DFT in VASP 6.6.1, at 0 K with no vibrations. rev-vdW-DF2 relaxed the structures, and r²SCAN+rVV10, optB88-vdW and BEEF-vdW are single points on those. The three vdW-DFs use VASP's recommended PAW datasets at 500 eV, and r²SCAN+rVV10 harder ones at 600 eV. The single points have real-space projectors, a dipole correction and on a metal a finer mesh of k-points than the relaxations. Smearing is Gaussian, of 0.15 eV on a metal and otherwise 0.03, and energies are extrapolated to none. At each density, rigid molecules with extended chains were packed from random starts, the learned potential PET-MAD-S with D3 relaxed and varied the best of those, and DFT relaxed the lowest few. The free molecule is the lowest of up to four conformers, with its chain extended. A second search on the potential began from the lowest arrangements of the heads and their protons that it had found with ethyl tails.", "known_errors": "This kind of calculation missed our marks against measured monolayers, each of which was compared at its measured density, or else at the one with the lowest energy per molecule. For 33 layers the change of work function was off by 0.5 to 0.6 eV (69 to 87%, by the functional), mostly too negative, which is about as poor as guessing one value. Only 8 of those were measured from a clean face, and there rev-vdW-DF2 was off by 0.4 eV (56%). The tilts of 22 were off by 23° (109%), mostly too large. The thicknesses of 13 were off by 18%, and the densities of 18 by 19%, both mostly too small. The energies are unchecked. A second, harder search of 55 random layers found a packing over 0.1 eV lower for 3 of them, by up to 0.3 eV (16%). It moved their changes of work function, which depend strongly on the packing, by about 0.14 eV (12%) on average, and by up to 1.6 eV. Finer k-points moved 16 layers' energies by at most 0.02 eV (0.3% on average). The layer is a perfect crystal with at most three molecules in its cell, on a flat face. So small a cell can space the heads unevenly, which overstates a layer's crowding. A real layer has disordered chains, domains and pinholes, and may rebuild the face, as thiolates do on Cu, Ag and Au by binding adatoms. The search started from the stated form of the head, with acidic protons free to move, so another form may be lower. No barrier to forming the layer, or to its falling apart, was calculated. The energies leave out the entropy that a gas loses on binding, and any solvent, so they don't by themselves say which density forms. ", "face": {"name": "bare monoclinic WO₃(001)", "made": "The slab was cut from the bulk crystal, with 4 layers of octahedra, of which the lowest 2 are held. Half of the outer W keep their upright O. Its back is bare and relaxed. It keeps the lattice constants of r²SCAN+rVV10, and was relaxed again in each layer's own cell.", "caveat": "The crystal's relaxed lattice is up to 2.5% from the measured one (Acta Cryst. B 25, 1420), and the slab's W planes lie 3 to 4% further apart than in that relaxed crystal."}, "molecule": {"formula": "C₁₂H₂₇O₃P", "smiles": "OP(=O)(O)CCCCCCCCCCCC", "R": "dodecyl"}, "equation": "R–PO(OH)₂ → RPO₃H* + H*", "notation": "* marks what is on the face, and a negative energy is downhill from the clean face and the gas. The H* is on one of the face's anions. A tilt is from the face's normal, and the thickness runs from the clean face's highest atom to each molecule's highest, both other than H, and is averaged over the cell's molecules. The change of work function is that of the vacuum level over the face, against that under the slab. It leaves out band bending.", "layers": [{"molecules_per_nm²": 3.69, "area_per_molecule_Å²": 27.1, "molecules_in_the_cell": 2, "k_points": "2×2", "energy_of_the_equation_per_molecule_eV": {"rev-vdW-DF2": -2.8, "r²SCAN+rVV10": -2.93, "optB88-vdW": -3.34, "BEEF-vdW": -2.08}, "energy_per_area_in_rev-vdW-DF2_eV_per_nm²": -10.3, "change_of_work_function_eV": {"rev-vdW-DF2": -2.03, "r²SCAN+rVV10": -2.05, "optB88-vdW": -2.04, "BEEF-vdW": -2.03}, "tilt_of_each_tail_degrees": [49, 49], "thickness_Å": 12.0, "gauche_bonds_within_the_cell's_tails": 0, "each_molecule's_bonds_to_the_face_Å": ["O–W 2.15", "O–W 2.20"], "packings_relaxed_with_the_potential": 476, "DFT's_other_packings_above_it_eV_per_molecule": [0.03, 0.03], "doubts": ["Some of these results are doubtful; see the notes after them."], "notes_on_the_results": {"doubts": ["Protons moved as it relaxed. In each cell the molecules have given none to the face, where by the equation they give 2. The values are of the relaxed structure."]}}, {"molecules_per_nm²": 1.84, "area_per_molecule_Å²": 54.2, "molecules_in_the_cell": 1, "k_points": "2×2", "energy_of_the_equation_per_molecule_eV": {"rev-vdW-DF2": -2.83, "r²SCAN+rVV10": -2.94, "optB88-vdW": -3.33, "BEEF-vdW": -2.3}, "energy_per_area_in_rev-vdW-DF2_eV_per_nm²": -5.2, "change_of_work_function_eV": {"rev-vdW-DF2": -1.12, "r²SCAN+rVV10": -1.13, "optB88-vdW": -1.12, "BEEF-vdW": -1.12}, "tilt_of_each_tail_degrees": [70], "thickness_Å": 6.4, "gauche_bonds_within_the_cell's_tails": 0, "each_molecule's_bonds_to_the_face_Å": ["O–W 2.12"], "packings_relaxed_with_the_potential": 239, "DFT's_other_packings_above_it_eV_per_molecule": [0.01, 0.01], "doubts": ["Some of these results are doubtful; see the notes after them."], "notes_on_the_results": {"doubts": ["Protons moved as it relaxed. In each cell the molecules have given none to the face, where by the equation they give 1. The values are of the relaxed structure."]}}], "between_the_densities": {"molecules_per_nm²_with_the_lowest_energy_per_molecule": {"rev-vdW-DF2": 1.84, "r²SCAN+rVV10": 1.84, "optB88-vdW": 3.69, "BEEF-vdW": 1.84}, "one_density_is_within_0.05_eV_of_the_lowest_in_every_method": true, "energy_of_each_added_molecule_eV": {"from 1.84 to 3.69 per nm²": {"rev-vdW-DF2": -2.8, "r²SCAN+rVV10": -2.9, "optB88-vdW": -3.4, "BEEF-vdW": -1.9}}, "note": "An added molecule's energy is a small difference between two layers, which magnifies their errors several times."}, "structure_of_one_layer": {"molecules_per_nm²": 3.69, "cell_Å": [[5.187, 5.208, 0.0], [-5.229, 5.208, 0.0], [0.0, 0.0, 54.0]], "atoms_Å": ["O -0.80 6.32 1.00 held", "O -1.10 1.44 1.01 held", "O 2.88 4.85 2.70 held", "O -2.56 7.49 2.78 held", "O -4.86 5.13 2.78 held", "W 4.05 6.33 2.66 held", "W -1.08 6.26 2.66 held", "O -2.29 4.81 2.75 held", "O 0.05 7.77 3.19 held", "W -3.74 3.76 3.41 held", "W 1.56 3.66 3.41 held", "O 0.37 5.11 3.17 held", "O 2.63 7.51 3.17 held", "O 0.11 2.53 3.24 held", "O 4.07 5.95 4.96 held", "O -1.42 6.23 4.98 held", "O 1.92 3.69 5.10 held", "O -3.69 4.07 5.10 held", "O 0.40 7.39 6.67 held", "O -2.21 2.54 6.73 held", "O 0.05 4.71 6.72 held", "W -1.01 6.20 6.66 held", "W -1.07 1.10 6.66 held", "O 0.46 2.13 6.73 held", "O 2.63 5.15 7.22 held", "W 1.60 3.62 7.29 held", "W -3.71 3.69 7.29 held", "O -0.02 9.96 7.22 held", "O -2.19 7.70 7.23 held", "O -2.53 5.11 7.28 held", "O -0.68 6.24 8.86 held", "O -0.98 1.37 8.87 held", "O 1.52 8.46 9.00", "O 1.23 3.57 9.02", "O 3.17 4.64 10.59", "O -2.54 7.25 10.72", "O -4.60 5.14 10.65", "W 4.25 6.16 10.60", "W -1.00 6.17 10.60", "O -2.01 4.60 10.64", "O 0.03 7.76 11.11", "W 1.61 8.75 11.16", "W 1.60 3.60 11.15", "O 0.60 5.18 11.03", "O 2.68 7.22 11.11", "O 0.09 2.51 11.17", "O 4.30 5.83 12.79", "O -1.15 6.04 12.80", "O 1.90 3.66 12.89", "O -3.50 3.88 12.89", "O 0.70 7.17 14.52", "O -1.87 2.49 14.59", "O 0.13 4.57 14.83", "W -0.91 6.22 14.55", "W 4.37 6.06 14.55", "O 0.73 1.95 14.63", "O 2.75 5.12 14.97", "W 1.68 3.56 15.06", "W 1.81 8.70 15.04", "O 0.15 9.74 14.99", "O -1.92 7.76 14.78", "O -2.44 5.10 15.05", "O 1.76 8.39 16.80", "O 1.67 3.40 16.84", "O 1.19 6.30 18.26", "P -0.31 5.86 18.02", "O -0.79 6.40 16.69", "O -0.34 4.30 18.14", "C -1.34 6.45 19.38", "C -1.45 5.47 20.56", "C -0.12 5.05 21.20", "C -0.34 4.03 22.32", "C 0.95 3.37 22.82", "C 0.70 2.36 23.94", "C 1.97 1.68 24.44", "C 1.73 0.70 25.59", "C 3.01 0.02 26.08", "C 2.80 -0.94 27.25", "C 4.10 -1.60 27.72", "C 3.90 -2.55 28.89", "H 0.41 3.83 17.63", "H -0.92 7.42 19.68", "H -2.34 6.64 18.95", "H -1.99 4.57 20.23", "H -2.08 5.95 21.33", "H 0.42 5.93 21.59", "H 0.53 4.59 20.43", "H -1.03 3.24 21.96", "H -0.85 4.52 23.17", "H 1.66 4.14 23.16", "H 1.45 2.86 21.96", "H -0.02 1.60 23.60", "H 0.21 2.88 24.79", "H 2.70 2.45 24.76", "H 2.46 1.14 23.60", "H 1.00 -0.07 25.27", "H 1.25 1.24 26.44", "H 3.74 0.80 26.37", "H 3.47 -0.52 25.24", "H 2.07 -1.73 26.95", "H 2.33 -0.40 28.09", "H 4.55 -2.14 26.87", "H 4.82 -0.81 27.99", "H 4.85 -3.03 29.19", "H 3.19 -3.36 28.64", "H 3.51 -2.02 29.77", "O -4.25 5.26 18.16", "P -5.77 5.59 17.97", "O -6.08 6.39 16.72", "O -6.48 4.18 18.02", "C -6.20 6.53 19.45", "C -6.47 5.64 20.68", "C -5.24 4.90 21.20", "C -5.52 3.97 22.38", "C -4.26 3.27 22.89", "C -4.51 2.31 24.04", "C -3.24 1.62 24.53", "C -3.47 0.65 25.69", "C -2.19 -0.03 26.17", "C -2.40 -1.00 27.33", "C -1.10 -1.65 27.81", "C -1.30 -2.63 28.96", "H -7.36 4.01 17.57", "H -5.37 7.23 19.64", "H -7.08 7.13 19.20", "H -7.27 4.92 20.44", "H -6.87 6.29 21.48", "H -4.47 5.64 21.49", "H -4.78 4.30 20.38", "H -6.27 3.21 22.08", "H -5.99 4.54 23.21", "H -3.52 4.04 23.20", "H -3.79 2.73 22.05", "H -5.26 1.55 23.74", "H -4.97 2.86 24.89", "H -2.50 2.38 24.83", "H -2.78 1.07 23.68", "H -4.21 -0.12 25.39", "H -3.94 1.19 26.54", "H -1.45 0.74 26.46", "H -1.73 -0.58 25.32", "H -3.11 -1.79 27.03", "H -2.87 -0.47 28.17", "H -0.62 -2.17 26.95", "H -0.39 -0.86 28.11", "H -0.35 -3.10 29.27", "H -2.00 -3.44 28.68", "H -1.72 -2.12 29.84", "H 1.46 7.10 17.69", "H 1.29 9.66 17.65"]}, "run_times": ["rev-vdW-DF2 relaxation of a molecule in VASP, with the learned potential PET-MAD-S choosing the steps, 4 runs (43 atoms): 391 to 605 s each on 32 vCPUs (AMD EPYC, Intel Xeon).", "single points of a molecule in VASP, in rev-vdW-DF2, optB88-vdW, BEEF-vdW (43 atoms): 412 s on 32 vCPUs (AMD EPYC).", "single points of a molecule in VASP, in r²SCAN+rVV10 (43 atoms): 683 s on 32 vCPUs (AMD EPYC).", "search over packings with the learned potential PET-MAD-S and D3, 10 runs (90 to 150 atoms): 773 to 2,009 s each on 32 vCPUs (AMD EPYC, Intel Xeon).", "rev-vdW-DF2 relaxation in VASP, with the learned potential PET-MAD-S choosing the steps, 9 runs (64 to 150 atoms): 1,235 to 7,179 s each on 32 vCPUs (AMD EPYC, Intel Xeon).", "single points in VASP, in rev-vdW-DF2, optB88-vdW, BEEF-vdW, 3 runs (64 to 150 atoms): 714 to 1,044 s each on 32 vCPUs (AMD EPYC).", "single points in VASP, in r²SCAN+rVV10, 3 runs (64 to 150 atoms): 1,225 to 1,720 s each on 32 vCPUs (AMD EPYC, Intel Xeon).", "single points in VASP, in rev-vdW-DF2, with spin, 2 runs (107 to 150 atoms): 607 to 804 s each on 32 vCPUs (AMD EPYC).", "search over packings with the learned potential PET-MAD-S and D3, 10 runs (77 to 107 atoms): 427 to 790 s each on 16 vCPUs (AMD EPYC, Intel Xeon)."]}